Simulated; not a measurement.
{"formula": "C16H8F2N2O2", "space_group": "P2_1/c", "property": "relaxed structure and formation energy", "method": {"name": "r²SCAN+rVV10", "program": "dft", "known_error": "On molecular and organic crystals with hydrogen in our tests, none with a Hubbard U, it put 14 formation energies 0.1 eV per atom below their measured enthalpies, and made volumes 5% too small, on average. Its competing phases and elements may have used any of our builds. Put on one zero, their energies agreed within 0.13 meV per atom in nine of ten, but about one magnetic run in fifty ended in another state."}, "notes": ["The hull is built from a list of measured and predicted phases of these elements, in the same method. Most of those were relaxed by a learned potential and then loosely by DFT, which in a few left the potential's cell as it was.", "The formation energy leaves out zero-point energy, which matters with so much hydrogen, and in our tests those of compounds rich in N–H bonds lay 0.06 to 0.19 eV per atom below their measured enthalpies.", "The cohesive energy is relative to free atoms, and not to free molecules.", "An organic compound can lie far above the hull and still keep, since its bonds change only over high barriers.", "The groups are judged by their atoms' distances, and leave out bonds to metals.", "A label such as C1 counts that element's sites, in the structure's order.", "The formation energy is relative to graphite, H₂ molecules, O₂ molecules, N₂ molecules and F₂ molecules.", "Our list of phases has no other structure of this formula, so none was compared."], "caution": "Some of these results are doubtful; see the notes after them.", "values": {"formation_energy_eV_per_atom": -0.233, "energy_above_hull_meV_per_atom": 291, "cohesive_energy_eV_per_atom": 5.54, "band_gap_eV": 0.92, "gap_is_direct": false, "least_direct_gap_eV": 1.02, "density_g_per_cm3": 1.72, "volume_Å3_per_atom": 9.59, "magnetic_order": "none", "covalent_groups_of_non_metals_per_formula_unit": {"C16H8F2N2O2": 1}, "dimensions_of_bonding": 0, "is_polar": false, "nearest_neighbours_Å": {"H–N": 1.02, "C–H": 1.08, "C–O": 1.24, "C–F": 1.36, "C–C": 1.37}, "neighbours": {"C1 and C4": "2 C at 1.37 to 1.48 Å and 1 N at 1.37 to 1.38 Å", "C2": "1 O at 1.24 Å and 2 C at 1.45 and 1.48 Å", "C3": "3 C (1 at 1.39, 1 at 1.41 and 1 at 1.45 Å)", "C5, C6 and C8": "1 H at 1.08 Å and 2 C at 1.38 to 1.39 Å (C–C–C 116 to 120°)", "C7": "1 F at 1.36 Å and 2 C at 1.38 and 1.39 Å", "H1": "1 N at 1.02 Å, facing 1 O at 1.94 Å (N–H···O 144°)", "H2, H3 and H4": "1 C at 1.08 Å", "O": "1 C at 1.24 Å", "N": "1 H at 1.02 Å and 2 C at 1.37 and 1.38 Å (C–N–C 109°)", "F": "1 C at 1.36 Å"}, "lowest_mixture_of_other_formulas": [{"formula": "C", "share_of_atoms": 0.5}, {"formula": "NH4HF2", "space_group": "Pmna", "share_of_atoms": 0.267, "formation_energy_eV_per_atom": -1.183, "structure_is_from": "the Materials Project"}, {"formula": "NH4HCO3", "space_group": "Pccn", "share_of_atoms": 0.167, "formation_energy_eV_per_atom": -0.965, "structure_is_from": "the Materials Project"}, {"formula": "C3H3O3N3", "space_group": "C2/c", "share_of_atoms": 0.067, "formation_energy_eV_per_atom": -0.711, "structure_is_from": "the Materials Project"}], "energy_above_that_mixture_meV_per_atom": 291}, "measured": ["Measured at 100 K: a = 8.249 Å, b = 6.028 Å, c = 12.284 Å and β = 94.35° (Journal of Materials Chemistry C, 2014; COD 7233835). The relaxed volume is 5.5% smaller. In the measured cell, the relaxed fractional coordinates put every atom but H within 0.09 Å of its measured place, and every H within 0.19 Å. A measured place of H is often rough, above all where it was found with X-rays, which hardly see H and put it too near the atom that it is bonded to.", "Measured on C16H8F2N2O2 (P21/c): optical gap 1.66 eV (film, 20 nm, UV-vis absorption).", "Measured: volume 10.04 Å³/atom (100 K, diffraction)."], "structure": {"cell": {"a": 7.912, "b": 6.022, "c": 12.109, "beta": 94.18}, "sites": [["C", "4e", 0.0493, 0.0927, 0.0076], ["C", "4e", 0.0996, 0.1975, 0.1158], ["C", "4e", 0.1979, 0.1089, 0.5883], ["C", "4e", 0.2026, 0.1051, 0.4723], ["C", "4e", 0.2767, 0.5561, 0.1542], ["C", "4e", 0.2851, 0.5633, 0.9191], ["C", "4e", 0.3581, 0.7204, 0.0995], ["C", "4e", 0.3638, 0.7275, 0.9848], ["H", "4e", 0.0817, 0.2037, 0.8433], ["H", "4e", 0.2733, 0.5562, 0.2434], ["H", "4e", 0.2883, 0.5654, 0.8299], ["H", "4e", 0.4306, 0.6383, 0.4474], ["O", "4e", 0.0616, 0.1278, 0.2067], ["N", "4e", 0.117, 0.2133, 0.9259], ["F", "4e", 0.4384, 0.6156, 0.66]], "relaxed_in": "r²SCAN+rVV10", "before_relaxation": {"source": "a measured one from the Crystallography Open Database", "space_group": "P2_1/c", "cell": {"a": 8.249, "b": 6.028, "c": 12.284, "beta": 94.35}, "sites": [["C", "4e", 0.0476, 0.0919, 0.0066], ["C", "4e", 0.0964, 0.2011, 0.1128], ["C", "4e", 0.1934, 0.1075, 0.5841], ["C", "4e", 0.1988, 0.1087, 0.47], ["C", "4e", 0.2711, 0.5577, 0.1488], ["C", "4e", 0.2814, 0.5561, 0.9169], ["C", "4e", 0.3518, 0.7179, 0.0943], ["C", "4e", 0.3586, 0.7204, 0.9808], ["H", "4e", 0.088, 0.201, 0.857], ["H", "4e", 0.271, 0.556, 0.228], ["H", "4e", 0.283, 0.556, 0.8377], ["H", "4e", 0.414, 0.657, 0.4451], ["O", "4e", 0.0591, 0.1363, 0.2027], ["N", "4e", 0.1157, 0.2088, 0.9249], ["F", "4e", 0.4316, 0.6171, 0.654]]}}, "notes_on_the_results": {"notes": ["DFT reaches this structure both by itself and after a learned potential has taken the relaxation's first steps. No distortion of lower symmetry was looked for, except any that an order of spins or orbitals brings, so the crystal may be unstable against one.", "Its volume ends 6% smaller than in the measured structure from which it began. The calculation leaves out thermal and zero-point expansion.", "The strongest bonds, judged by their lengths, form separate C₁₆H₈O₂N₂F₂ groups, and the shortest contact between those is H–O at 1.94 Å. Between atoms other than H it is O–N at 2.82 Å.", "No moments survive from a start with parallel spins.", "The band gap is indirect, from the zone-boundary point k = (0.5, 0, 0) to the zone-boundary point k = (0, 0.5, 0.5). The least direct gap lies at the zone-boundary point k = (0, 0.5, 0.5). Here k is in the reciprocal axes of the conventional cell.", "In our tests on crystals of molecules, so narrow a gap in r²SCAN+rVV10 was typically 25 to 40% narrower than HSE06's, which may itself be too narrow."]}, "run_times": {"relaxation_and_ground_state": ["The learned potential PET-MAD, first guess at the structure, which DFT may not use (60 atoms): 49 s on 4 vCPUs (AMD EPYC).", "r²SCAN+rVV10 single point, 2 runs (60 atoms, 18 k-points, spin-polarised): 23 to 24 s each on 16 vCPUs (Intel Xeon).", "r²SCAN+rVV10 relaxation, 5 runs (60 atoms): from 14 s (12 k-points, 9 steps) to 46 s (32 k-points, 13 steps) on 16 vCPUs, summing to 2.0 min.", "r²SCAN+rVV10 single point with band energies, 2 runs (60 atoms, 48 k-points): 28 s (bands at 31 k-points) and 35 s (bands at 103 k-points) on 16 vCPUs.", "Together these used 65 vCPU-minutes."]}}